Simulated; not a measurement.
{"material": "amorphous Si₅₇Al₄₃ oxynitride with 40% N", "family": "silicate glasses and oxynitrides", "design": {"base": "Al", "second": "Si", "second_percent": 57, "third": null, "third_percent": 0, "fourth": null, "fourth_percent": 0, "nitrogen": 40}, "nominal_atomic_percent": {"Al": 17.29, "N": 23.92, "O": 35.88, "Si": 22.91}, "method": "One cell of this glass, which learned potentials quenched from the melt and DFT then relaxed. One cell's values scatter about the glass's. Springs kept the hot anions from pairing. So fast a quench leaves more disorder than a real glass has, and the composition may really crystallise or unmix. VASP then calculated the cells in r²SCAN+rVV10 at one k-point, without spin. A cell counts as relaxed if no force is over 0.15 eV/Å. A learned potential proposes how the ions follow a strain or a field, and directions in which it slides are pinned. That can leave one cell's modulus a fifth too high. The moduli are Voigt's averages, an upper bound. Neighbours are counted within 1.32 times the cation's usual distance to its three nearest anions, and their means are over the cations. The mean bond length averages each kind of bond's median. The formation energy is from the elements' crystals and molecules, whose runs had their own cutoff and k-meshes, with no correction. The electrons' responses are plain r²SCAN's. The spectrum is of independent electrons on a finer mesh, with the empty bands raised by HSE06's shift. Tauc's line is fitted where α is 30,000 to 200,000 per cm, and no gap is given where it ends well below the cells' lowest transitions. The index is at 633 nm, from ε∞ in a finite field, with that spectrum's dispersion.", "check_against_measurements": {"summary": "Against measurements on dense films and bulk glasses of oxides and oxynitrides, this method's mean error, and its root-mean-square error in a change, were: density 1% low and 5% (45 cases); Young's modulus 18% low and 21% (29 cases); index 1% high and 3% (34 cases); dielectric constant κ 3% low and 37% (76 cases); Tauc gap 13% low and 23% (31 cases, and 1 with no value). Over amorphous materials of all sorts, they were 1% high and 2% for 50 bond lengths, and 1% high and 13% for 53 coordination numbers. No formation energy or thermal conductivity was compared.", "properties": {"density": {"bar": "met", "least_change_taken_as_resolved": "12%"}, "Young's modulus": {"bar": "missed, with an error in a change of 21% (23% among films), against a bar of 11% and 64% for predicting no change", "least_change_taken_as_resolved": "26%"}, "refractive index": {"bar": "missed, with an error in a change of 4.1% among films, against a bar of 3.5% and 19% for predicting no change", "least_change_taken_as_resolved": "7%"}, "dielectric constant κ": {"bar": "missed, with an error in a change of 37% (45% among films), against a bar of 15% and 90% for predicting no change", "least_change_taken_as_resolved": "45%"}, "Tauc gap": {"bar": "missed, with an error in a change of 23%, against a bar of 9% and 39% for predicting no change", "least_change_taken_as_resolved": "26%"}, "mean bond length": {"bar": "missed, with an error in a change of 2.7% among films, against a bar of 2% and 22% for predicting no change", "least_change_taken_as_resolved": "4%"}, "mean coordination number": {"bar": "missed, with an error in a change of 13% (15% among films), against a bar of 10% and 69% for predicting no change", "least_change_taken_as_resolved": "17%"}}}, "atoms_in_the_cell": {"Al": 17, "N": 23, "O": 35, "Si": 22}, "density_g_per_cm3": 2.933, "youngs_modulus_gpa": 159.043, "mean_coordination": 4.205, "mean_bond_length_angstrom": 1.765, "formation_energy_ev_per_atom": -2.24, "bulk_modulus_gpa": 117.545, "shear_modulus_gpa": 62.395, "failures": [], "structure_from_the_learned_potential": {"cubic_cell_side_angstrom": 10.356, "positions_angstrom": {"Al": [[6.541, 5.444, 5.099], [0.104, 3.038, 7.124], [6.216, 0.357, 2.341], [0.116, 8.951, 5.695], [1.314, 3.36, 1.964], [7.093, 9.542, 5.071], [1.476, 4.893, 8.632], [3.896, 0.913, 9.167], [8.122, 8.298, 1.099], [6.983, 2.842, 3.195], [3.539, 4.944, 5.013], [2.061, 9.418, 0.382], [3.386, 7.119, 8.733], [4.928, 5.937, 0.631], [8.838, 6.988, 4.807], [5.226, 9.155, 10.117], [6.71, 0.251, 7.666]], "N": [[8.766, 6.687, 8.446], [8.396, 3.248, 6.973], [9.243, 9.175, 2.302], [10.138, 6.749, 3.427], [0.114, 1.142, 3.303], [1.838, 5.536, 4.854], [0.193, 3.841, 3.338], [4.849, 6.061, 5.305], [1.279, 7.847, 1.246], [0.079, 4.896, 7.216], [8.871, 8.945, 9.902], [6.97, 0.909, 5.987], [8.422, 4.398, 9.158], [8.449, 6.454, 1.035], [6.745, 9.802, 0.736], [3.588, 3.134, 5.208], [3.485, 1.093, 7.225], [4.274, 2.5, 10.152], [5.236, 2.022, 2.751], [1.293, 0.35, 9.432], [2.879, 0.65, 4.414], [2.837, 2.597, 2.456], [9.333, 1.079, 0.625]], "O": [[7.885, 1.017, 8.843], [5.444, 5.075, 9.578], [3.91, 8.915, 5.735], [7.466, 9.046, 7.641], [5.343, 10.262, 8.696], [2.234, 6.146, 7.502], [8.505, 2.601, 4.422], [1.595, 9.769, 6.547], [1.614, 5.268, 1.977], [7.769, 1.246, 2.593], [10.038, 9.116, 7.589], [0.998, 9.079, 3.989], [6.445, 2.77, 8.663], [9.917, 2.289, 8.67], [6.231, 9.608, 3.591], [0.3, 5.588, 10.031], [2.619, 5.823, 9.925], [6.038, 6.636, 1.769], [1.0, 2.885, 0.337], [8.052, 5.777, 6.079], [8.795, 8.804, 5.087], [0.442, 2.204, 5.671], [0.113, 7.209, 5.985], [4.39, 4.553, 1.607], [6.387, 8.053, 5.663], [1.911, 3.298, 7.703], [4.47, 7.533, 10.205], [4.654, 7.429, 7.641], [4.338, 3.723, 7.678], [7.284, 4.179, 2.165], [1.85, 10.292, 1.868], [7.54, 6.199, 3.772], [3.722, 10.024, 0.118], [2.099, 8.422, 8.899], [6.496, 3.608, 4.928]], "Si": [[1.58, 0.211, 3.385], [4.911, 7.618, 6.071], [8.165, 0.085, 10.177], [3.681, 2.092, 3.836], [4.213, 2.945, 1.477], [8.935, 5.805, 9.922], [7.347, 5.783, 2.164], [9.255, 0.533, 2.259], [3.138, 10.304, 5.983], [3.314, 2.751, 6.874], [10.135, 2.509, 4.248], [7.499, 2.49, 5.756], [8.695, 8.355, 8.364], [1.099, 5.971, 6.311], [1.162, 9.568, 8.201], [1.452, 6.286, 0.681], [0.786, 5.411, 3.507], [0.238, 8.178, 2.638], [5.132, 3.592, 9.104], [0.286, 1.616, 10.001], [8.718, 5.159, 7.516], [8.096, 2.797, 8.62]]}}, "structure_relaxed_by_dft": {"cubic_cell_side_angstrom": 10.35, "positions_angstrom": {"Al": [[6.54, 5.448, 5.09], [0.115, 3.036, 7.132], [6.208, 0.356, 2.333], [0.119, 8.947, 5.691], [1.303, 3.366, 1.965], [7.093, 9.538, 5.069], [1.478, 4.894, 8.629], [3.893, 0.912, 9.167], [8.116, 8.294, 1.092], [6.983, 2.837, 3.185], [3.533, 4.93, 4.998], [2.067, 9.412, 0.387], [3.39, 7.106, 8.723], [4.921, 5.942, 0.636], [8.828, 6.995, 4.808], [5.226, 9.149, 10.117], [6.7, 0.246, 7.665]], "N": [[8.744, 6.679, 8.445], [8.382, 3.252, 6.971], [9.235, 9.168, 2.301], [10.126, 6.747, 3.423], [0.108, 1.137, 3.31], [1.833, 5.531, 4.851], [0.182, 3.841, 3.347], [4.841, 6.061, 5.274], [1.295, 7.846, 1.248], [0.083, 4.895, 7.215], [8.884, 8.94, 9.893], [6.947, 0.907, 5.988], [8.431, 4.387, 9.165], [8.453, 6.458, 1.039], [6.752, 9.788, 0.734], [3.58, 3.124, 5.212], [3.483, 1.086, 7.229], [4.254, 2.51, 10.146], [5.235, 2.024, 2.748], [1.305, 0.35, 9.424], [2.88, 0.643, 4.409], [2.829, 2.606, 2.462], [9.331, 1.08, 0.619]], "O": [[7.885, 1.016, 8.83], [5.438, 5.079, 9.578], [3.919, 8.907, 5.74], [7.466, 9.045, 7.634], [5.337, 10.255, 8.696], [2.243, 6.141, 7.493], [8.486, 2.581, 4.42], [1.603, 9.75, 6.54], [1.601, 5.262, 1.975], [7.762, 1.25, 2.569], [10.038, 9.11, 7.581], [0.998, 9.068, 3.987], [6.441, 2.768, 8.689], [9.916, 2.27, 8.654], [6.216, 9.617, 3.598], [0.305, 5.596, 10.016], [2.624, 5.813, 9.915], [6.036, 6.64, 1.767], [1.003, 2.888, 0.335], [8.055, 5.77, 6.067], [8.794, 8.818, 5.084], [0.43, 2.196, 5.68], [0.104, 7.204, 5.986], [4.379, 4.563, 1.613], [6.399, 8.04, 5.654], [1.917, 3.295, 7.718], [4.465, 7.531, 10.199], [4.663, 7.407, 7.631], [4.349, 3.719, 7.666], [7.286, 4.173, 2.146], [1.828, 10.296, 1.857], [7.539, 6.194, 3.764], [3.727, 10.025, 0.136], [2.113, 8.418, 8.895], [6.486, 3.614, 4.92]], "Si": [[1.579, 0.21, 3.382], [4.921, 7.599, 6.057], [8.165, 0.085, 10.165], [3.68, 2.092, 3.832], [4.203, 2.951, 1.479], [8.924, 5.801, 9.92], [7.348, 5.781, 2.157], [9.25, 0.53, 2.255], [3.145, 10.297, 5.981], [3.313, 2.744, 6.876], [10.122, 2.503, 4.251], [7.476, 2.49, 5.758], [8.691, 8.349, 8.359], [1.097, 5.97, 6.308], [1.168, 9.562, 8.196], [1.457, 6.283, 0.679], [0.777, 5.411, 3.508], [0.238, 8.173, 2.635], [5.121, 3.596, 9.104], [0.293, 1.614, 9.991], [8.709, 5.154, 7.513], [8.09, 2.798, 8.621]]}}, "run_times": ["melt and quench on the learned potential PET-MAD-S 1.6 (with VASP's single points, to correct its pressure), 6 runs (97 to 102 atoms): 4,135 to 6,468 s each on 4 vCPUs (AMD EPYC).", "r²SCAN+rVV10 relaxation in VASP, 6 runs (97 to 102 atoms): 165 to 300 s each on 16 vCPUs (AMD EPYC, Intel Xeon).", "r²SCAN response to a field in VASP, 4 runs (97 to 102 atoms): 830 to 1,346 s each on 16 vCPUs (AMD EPYC).", "r²SCAN response to a field in VASP (again, by damped steps, as the Born charges had missed their sum rule) (97 atoms): 821 s on 16 vCPUs (Intel Xeon).", "r²SCAN+rVV10 force constants in VASP, 4 runs (97 to 102 atoms): 336 to 690 s each on 16 vCPUs (AMD EPYC, Intel Xeon).", "r²SCAN+rVV10 elastic constants in VASP, 6 runs (97 to 102 atoms): 438 to 1,083 s each on 16 vCPUs (AMD EPYC, Intel Xeon).", "HSE06 levels in VASP, 4 runs (97 to 102 atoms): 86 to 300 s each on 16 vCPUs (AMD EPYC, Intel Xeon).", "r²SCAN optical spectrum in VASP, 4 runs (97 to 102 atoms): 388 to 552 s each on 16 vCPUs (AMD EPYC, Intel Xeon)."]}